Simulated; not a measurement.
{"formula": "UO2(H3PO2)(H2PO2)2", "space_group": "P2_12_12_1", "property": "Bader charges", "method": {"name": "r²SCAN, with Bader's analysis of the density", "program": "our DFT code", "known_error": "In our tests on over 100 crystals, our DFT code's and VASP's mean charges of an element differed by 0.01 e in the median, and by about 0.3 e at most, in perchlorates, where our DFT code's match a calculation with all the electrons."}, "notes": ["Sites are numbered by element in the order of the structure's list, and are given only where an element's atoms differ by 0.05 e or more.", "A Bader charge is not an oxidation state: in a salt it's usually smaller, and in an alloy it also counts how the atoms share the space.", "Our own script averages the atoms' charges, and gives any maximum of the density on a bond between two like atoms of a non-metal or metalloid to those atoms.", "The values leave out spin–orbit coupling.", "The remaining notes are on the crystal's structure and ground state.", "Where empty 5f levels set the gap, that in r²SCAN can be far narrower than a hybrid functional's, and we haven't tested it against measurement.", "With spin–orbit coupling a gap in r²SCAN is usually too narrow, so it needn't be nearer the real one than the gap without."], "caution": "The crystal's structure or ground state is in some doubt; see the notes after the results.", "structure": {"cell": {"a": 7.157, "b": 7.18, "c": 17.612}, "sites": [["U", "4a", 0.1936, 0.0243, 0.3772], ["H", "4a", -0.0001, 0.574, 0.3982], ["H", "4a", 0.0887, 0.9332, 0.5582], ["H", "4a", 0.1027, 0.6791, 0.7019], ["H", "4a", 0.2155, 0.2763, 0.5631], ["H", "4a", 0.2266, 0.4936, 0.2818], ["H", "4a", 0.2238, 0.8062, 0.1844], ["H", "4a", 0.2341, 0.5439, 0.4814], ["P", "4a", 0.0532, 0.616, 0.4729], ["P", "4a", 0.1394, 0.1933, 0.6279], ["P", "4a", 0.2143, 0.3539, 0.2261], ["O", "4a", 0.0327, 0.7931, 0.845], ["O", "4a", 0.0649, 0.8287, 0.4789], ["O", "4a", 0.0761, 0.0227, 0.9713], ["O", "4a", 0.1132, 0.9819, 0.6108], ["O", "4a", 0.1072, 0.4331, 0.1587], ["O", "4a", 0.1011, 0.2189, 0.4281], ["O", "4a", 0.1338, 0.1778, 0.2614], ["O", "4a", 0.22, 0.1762, 0.8294]], "relaxed_in": "r²SCAN", "starting_structure": "a calculated one from the Materials Project"}, "values": {"mean_charges_e": {"U": 3.14, "H": -0.37, "P": 3.43, "O": -1.35}, "charges_of_unlike_sites_e": {"H1": -0.56, "H2": 0.68, "H3": -0.55, "H4": -0.54, "H5": -0.56, "H6": -0.54, "H7": -0.56, "O1": -1.51, "O2": -1.5, "O3": -1.5, "O4": -1.47, "O5": -1.49, "O6": -0.94, "O7": -1.49, "O8": -0.92}, "mean_basin_volumes_Å3": {"U": 14.4, "H": 8.5, "P": 4.8, "O": 17.1}}, "ground_state": {"method": "r²SCAN", "program": "our DFT code", "energy_above_hull_meV_per_atom": 109, "magnetic_order": "none"}, "notes_on_the_results": {"notes": ["The remaining notes are on the crystal's structure and ground state.", "The ground state's band edges weren't searched for again with spin–orbit coupling, so its gap with that may be too wide."]}, "run_times": {"this_property": ["Our DFT code, r²SCAN single point with Bader charges (76 atoms, 60 k-points): 68 s on 16 vCPUs (AMD EPYC)."]}}